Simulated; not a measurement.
{"material": "amorphous Ge₁₅As₉Se₆₉S₇", "family": "selector and phase-change alloys", "design": {"base": "Se", "second": "Ge", "second_percent": 15, "third": "As", "third_percent": 9, "fourth": "S", "fourth_percent": 7}, "nominal_atomic_percent": {"As": 9.0, "Ge": 15.0, "S": 7.0, "Se": 69.0}, "method": "A learned potential (a NEP) cooled 6 melts of about 100 atoms (starting temperature 1200 K) at 0.7 K/ps, under 0.3 GPa, and another, PET-MAD, annealed them. r²SCAN+rVV10 then relaxed each glass's atoms and volume at 0 K. The melts were cooled under a load, which was chosen to bring six trial glasses near their measured densities. So fast a quench leaves more disorder than a real glass has, and the composition may really crystallise or unmix. VASP then calculated the cells in r²SCAN+rVV10 at one k-point, without spin. A cell counts as relaxed if no force is over 0.15 eV/Å. A learned potential proposes how the ions follow a strain or a field, and directions in which it slides are pinned. That can leave one cell's modulus a fifth too high. The moduli are Voigt's averages, an upper bound. Neighbours are counted within 0.4 Å of the sum of their covalent radii but not across four-membered rings, and their means are over the atoms. The mean bond length averages each kind of bond's median. The formation energy is from the elements' crystals and molecules, whose runs had their own cutoff and k-meshes, with no correction. The electrons' responses are plain r²SCAN's. The spectrum is of independent electrons on a finer mesh, with the empty bands raised by HSE06's shift. Tauc's line is fitted where α is 100,000 to 400,000 per cm. The index is at 1550 nm, from that spectrum alone. The index leaves out the defects' absorption, below the Tauc gap or under 0.25 eV in r²SCAN. A nearly gapless cell's index can be a fifth from the others'.", "check_against_measurements": {"summary": "Against measurements on chalcogenide films and glasses, this method's mean error, and its root-mean-square error in a change, were: density 3% low and 4% (32 cases, and 1 with no value); Young's modulus 14% low and 20% (32 cases); index 7% high and 11% (18 cases); dielectric constant κ 4% high and 24% (8 cases, and 2 with no value); Tauc gap 22% low and 29% (27 cases). Over amorphous materials of all sorts, they were 1% high and 2% for 50 bond lengths, and 1% high and 13% for 53 coordination numbers. Between like materials the Tauc gap did no better than predicting no change. There were too few cases to judge dielectric constant κ. No formation energy or thermal conductivity was compared.", "properties": {"density": {"bar": "met", "least_change_taken_as_resolved": "10%"}, "Young's modulus": {"bar": "missed, with an error in a change of 20%, against a bar of 13% and 44% for predicting no change", "least_change_taken_as_resolved": "22%"}, "refractive index": {"bar": "missed, with an error in a change of 11%, against a bar of 3.5% and 22% for predicting no change", "least_change_taken_as_resolved": "13%"}, "mean bond length": {"bar": "missed, with an error in a change of 2.7% among films, against a bar of 2% and 22% for predicting no change", "least_change_taken_as_resolved": "4%"}, "mean coordination number": {"bar": "missed, with an error in a change of 13% (15% among films), against a bar of 10% and 69% for predicting no change", "least_change_taken_as_resolved": "17%"}}, "failed": {"Tauc gap, between like materials": "an error in a change of 29%, against a bar of 9% and 24% for predicting no change"}}, "remarks": ["Tauc's line is fitted to the cells' mean r²SCAN spectrum of independent electrons, raised by that much, where α is 100,000 to 400,000 cm⁻¹."], "density_g_per_cm3": {"mean": 4.118, "standard_error": 0.016, "cells": 6}, "youngs_modulus_gpa": {"mean": 13.646, "standard_error": 0.425, "cells": 6}, "refractive_index": {"mean": 2.524, "standard_error": 0.02, "cells": 4}, "static_dielectric_constant": {"mean": 8.033, "standard_error": 0.122, "cells": 3}, "tauc_gap_ev": {"mean": 1.788, "standard_error": 0.037, "cells": 4}, "mean_coordination": {"mean": 2.387, "standard_error": 0.004, "cells": 6}, "mean_bond_length_angstrom": {"mean": 2.369, "standard_error": 0.001, "cells": 6}, "formation_energy_ev_per_atom": {"mean": -0.082, "standard_error": 0.003, "cells": 6}, "reuss_lower_bound_on_youngs_modulus_gpa": 11.706, "neighbours": {"As": {"S": {"number": 0.259, "median_distance_angstrom": 2.275}, "Se": {"number": 2.704, "median_distance_angstrom": 2.429}}, "Ge": {"S": {"number": 0.644, "median_distance_angstrom": 2.242}, "Se": {"number": 3.344, "median_distance_angstrom": 2.382}}, "S": {"As": {"number": 0.333, "median_distance_angstrom": 2.275}, "Ge": {"number": 1.381, "median_distance_angstrom": 2.242}, "Se": {"number": 0.286, "median_distance_angstrom": 2.214}}, "Se": {"As": {"number": 0.353, "median_distance_angstrom": 2.429}, "Ge": {"number": 0.727, "median_distance_angstrom": 2.382}, "S": {"number": 0.029, "median_distance_angstrom": 2.214}, "Se": {"number": 0.889, "median_distance_angstrom": 2.358}}}, "spectrum": {"note": "Near and below the gap it includes the defect states that so fast a quench leaves.", "photon_energy_ev": [0.8, 1.3, 1.8, 2.3, 2.8, 3.3, 3.8, 4.3, 4.8], "epsilon_2": [0.938, 0.247, 0.183, 1.334, 3.748, 5.906, 6.708, 6.911, 6.551]}, "notes_on_the_results": {"remarks": ["Cell 2 gave no response to a field. Its gap in r²SCAN is under 0.25 eV, which is too narrow for a finite field.", "HSE06's highest filled and lowest empty levels at Γ, which may be a defect's, lie 1.94, 0.19, 1.60, 2.13 eV apart in the cells. It puts the six levels on each side of the gap 0.61 eV further apart, on average, than r²SCAN does.", "The cells' own indices are 2.518, 2.581, 2.487, 2.509, and those cells' mean density is 4.129 g/cm³."]}, "run_times": ["melt and quench on a learned NEP in LAMMPS, and an anneal on PET-MAD-S 1.6, 6 runs (98 to 102 atoms): 680 to 751 s each on 4 vCPUs (Intel Xeon).", "r²SCAN+rVV10 relaxation in VASP, 6 runs (98 to 102 atoms): 417 to 1,526 s each on 16 vCPUs (AMD EPYC).", "r²SCAN response to a field in VASP, 3 runs (98 to 102 atoms): 2,212 to 2,568 s each on 16 vCPUs (AMD EPYC).", "r²SCAN+rVV10 force constants in VASP, 3 runs (98 to 102 atoms): 590 to 783 s each on 16 vCPUs (AMD EPYC, Intel Xeon).", "r²SCAN+rVV10 elastic constants in VASP, 6 runs (98 to 102 atoms): 839 to 1,521 s each on 16 vCPUs (AMD EPYC, Intel Xeon).", "HSE06 levels in VASP, 4 runs (98 to 102 atoms): 233 to 1,281 s each on 16 vCPUs (AMD EPYC, Intel Xeon).", "r²SCAN optical spectrum in VASP, 4 runs (98 to 102 atoms): 783 to 1,015 s each on 16 vCPUs (AMD EPYC, Intel Xeon).", "r²SCAN response to a field in VASP, with no result: 101 s on 16 vCPUs (Intel Xeon)."]}